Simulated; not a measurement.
{"formula": "Cs3CaSn2Br9", "space_group": "P-3m1", "property": "Bader charges", "method": {"name": "r²SCAN+rVV10, with Bader's analysis of the density", "program": "our DFT code", "known_error": "In our tests on over 100 crystals, our DFT code's and VASP's mean charges of an element differed by 0.01 e in the median, and by about 0.3 e at most, in perchlorates, where our DFT code's match a calculation with all the electrons."}, "notes": ["Sites are numbered by element in the order of the structure's list, and are given only where an element's atoms differ by 0.05 e or more.", "A Bader charge is not an oxidation state: in a salt it's usually smaller, and in an alloy it also counts how the atoms share the space.", "Our own script averages the atoms' charges, and gives any maximum of the density on a bond between two like atoms of a non-metal or metalloid to those atoms.", "The values leave out spin–orbit coupling.", "The remaining notes are on the crystal's structure and ground state.", "The gap of a halide in r²SCAN+rVV10 is typically 25 to 35% too narrow, by our tests.", "With spin–orbit coupling a gap in r²SCAN+rVV10 is usually too narrow, so it needn't be nearer the real one than the gap without."], "structure": {"cell": {"a": 8.133, "c": 9.961}, "sites": [["Cs", "1a", 0, 0, 0], ["Cs", "2d", "1/3", "2/3", 0.3362], ["Ca", "1b", 0, 0, 0.5], ["Sn", "2d", "1/3", "2/3", 0.8321], ["Br", "3e", 0.5, 0, 0], ["Br", "6i", 0.1641, 0.8359, 0.6639]], "relaxed_in": "r²SCAN+rVV10", "starting_structure": "a calculated one from the Alexandria database"}, "values": {"mean_charges_e": {"Cs": 0.88, "Ca": 1.53, "Sn": 1.21, "Br": -0.73}, "charges_of_unlike_sites_e": {"Br1": -0.69, "Br2": -0.76}, "mean_basin_volumes_Å3": {"Cs": 43.3, "Ca": 13.2, "Sn": 21.8, "Br": 42.2}}, "ground_state": {"method": "r²SCAN+rVV10", "program": "our DFT code", "energy_above_hull_meV_per_atom": 18, "magnetic_order": "none"}, "run_times": {"this_property": ["Our DFT code, r²SCAN+rVV10 single point with Bader charges (15 atoms, 100 k-points): 7 s on 16 vCPUs (AMD EPYC)."]}}